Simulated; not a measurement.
{"formula": "C16H8F4N2S2", "space_group": "P2_1/c", "property": "relaxed structure and formation energy", "method": {"name": "r²SCAN+rVV10", "program": "dft", "known_error": "On molecular and organic crystals with hydrogen in our tests, none with a Hubbard U, it put 14 formation energies 0.1 eV per atom below their measured enthalpies, and made volumes 5% too small, on average. Its competing phases and elements may have used any of our builds. Put on one zero, their energies agreed within 0.13 meV per atom in nine of ten, but about one magnetic run in fifty ended in another state."}, "notes": ["The hull is built from a list of measured and predicted phases of these elements, in the same method. Most of those were relaxed by a learned potential and then loosely by DFT, which in a few left the potential's cell as it was.", "The formation energy leaves out zero-point energy, which matters with so much hydrogen.", "The cohesive energy is relative to free atoms, and not to free molecules.", "An organic compound can lie far above the hull and still keep, since its bonds change only over high barriers.", "The groups are judged by their atoms' distances, and leave out bonds to metals.", "A label such as C1 counts that element's sites, in the structure's order.", "The formation energy is relative to graphite, H₂ molecules, N₂ molecules, orthorhombic S₈ and F₂ molecules.", "Our list of phases has no other structure of this formula, so none was compared.", "In a crystal of molecules, the gap in r²SCAN+rVV10 was typically 35 to 45% narrower than by G₀W₀ in our tests."], "structure": {"cell": {"a": 5.6, "b": 7.469, "c": 16.938, "beta": 92.32}, "sites": [["C", "4e", 0.0177, 0.0283, 0.3448], ["C", "4e", 0.0308, 0.0474, 0.7287], ["C", "4e", 0.1619, 0.6306, 0.1224], ["C", "4e", 0.2504, 0.0145, 0.7674], ["C", "4e", 0.3259, 0.6333, 0.5126], ["C", "4e", 0.3352, 0.0234, 0.057], ["C", "4e", 0.4118, 0.5953, 0.2305], ["C", "4e", 0.495, 0.6538, 0.4552], ["H", "4e", 0.1026, 0.6293, 0.7442], ["H", "4e", 0.1883, 0.01, 0.3761], ["H", "4e", 0.2959, 0.0734, 0.8245], ["H", "4e", 0.4173, 0.1289, 0.2407], ["N", "4e", 0.3707, 0.6665, 0.1586], ["S", "4e", 0.1014, 0.7069, 0.0242], ["F", "4e", 0.1747, 0.0522, 0.1117], ["F", "4e", 0.5, 0.6978, 0.9114]], "relaxed_in": "r²SCAN+rVV10", "before_relaxation": {"source": "a measured one from the Crystallography Open Database", "space_group": "P2_1/c", "cell": {"a": 5.757, "b": 7.619, "c": 17.317, "beta": 91.47}, "sites": [["C", "4e", 0.0038, 0.0342, 0.3456], ["C", "4e", 0.0413, 0.0384, 0.7257], ["C", "4e", 0.1665, 0.6389, 0.1224], ["C", "4e", 0.2509, 0.0031, 0.7632], ["C", "4e", 0.3285, 0.6277, 0.5148], ["C", "4e", 0.3425, 0.0277, 0.0563], ["C", "4e", 0.4056, 0.6047, 0.2274], ["C", "4e", 0.4901, 0.6517, 0.4582], ["H", "4e", 0.0678, 0.6105, 0.7515], ["H", "4e", 0.1444, 0.014, 0.3717], ["H", "4e", 0.286, 0.0511, 0.8115], ["H", "4e", 0.4548, 0.1299, 0.2467], ["N", "4e", 0.3684, 0.6762, 0.1573], ["S", "4e", 0.1041, 0.7191, 0.028], ["F", "4e", 0.1888, 0.0605, 0.1112], ["F", "4e", 0.4884, 0.7009, 0.9155]]}}, "values": {"formation_energy_eV_per_atom": -0.178, "energy_above_hull_meV_per_atom": 362, "cohesive_energy_eV_per_atom": 5.22, "band_gap_eV": 3.07, "gap_is_direct": false, "least_direct_gap_eV": 3.2, "density_g_per_cm3": 1.73, "volume_Å3_per_atom": 11.06, "magnetic_order": "none", "covalent_groups_of_non_metals_per_formula_unit": {"C16H8F4N2S2": 1}, "dimensions_of_bonding": 0, "is_polar": false, "nearest_neighbours_Å": {"C–H": 1.08, "C–F": 1.33, "C–N": 1.33, "C–C": 1.38, "C–S": 1.75}, "neighbours": {"C1, C2 and C4": "1 H at 1.08 Å and 2 C at 1.38 to 1.40 Å (C–C–C 118 to 119°)", "C3": "1 N at 1.33 Å, 1 C at 1.40 Å (N–C–C 124°) and 1 S at 1.78 Å", "C5": "2 C at 1.39 Å (117° apart) and 1 S at 1.75 Å", "C6 and C8": "1 F at 1.33 Å and 2 C at 1.38 to 1.39 Å", "C7": "1 H at 1.09 Å, 1 N at 1.34 Å and 1 C at 1.39 Å (N–C–C 124°)", "H1, H2, H3 and H4": "1 C at 1.08 to 1.09 Å", "N": "2 C at 1.33 and 1.34 Å (117° apart)", "S": "2 C at 1.75 and 1.78 Å (102° apart)", "F1 and F2": "1 C at 1.33 Å"}, "lowest_mixture_of_other_formulas": [{"formula": "C", "share_of_atoms": 0.5}, {"formula": "NH4(HF)3F", "space_group": "R3c", "share_of_atoms": 0.25, "formation_energy_eV_per_atom": -1.365, "structure_is_from": "the Materials Project"}, {"formula": "NH4HF2", "space_group": "Pmna", "share_of_atoms": 0.167, "formation_energy_eV_per_atom": -1.183, "structure_is_from": "the Materials Project"}, {"formula": "S", "share_of_atoms": 0.062}, {"formula": "N2", "space_group": "P4_2/mnm", "share_of_atoms": 0.021, "formation_energy_eV_per_atom": -0.047, "structure_is_from": "the Materials Project"}], "energy_above_that_mixture_meV_per_atom": 362}, "measured": ["Measured at an unlisted temperature: a = 5.757 Å, b = 7.619 Å, c = 17.317 Å and β = 91.47° (Inorganic Chemistry, 1998; COD 4323181). The relaxed volume is 6.8% smaller. In the measured cell, the relaxed fractional coordinates put every atom but H within 0.12 Å of its measured place, and every H within 0.29 Å. A measured place of H is often rough, above all where it was found with X-rays, which hardly see H and put it too near the atom that it is bonded to."], "notes_on_the_results": {"notes": ["DFT reaches this structure both by itself and after a learned potential has taken the relaxation's first steps. No distortion of lower symmetry was looked for, except any that an order of spins or orbitals brings, so the crystal may be unstable against one.", "Its volume ends 7% smaller than in the measured structure from which it began. The calculation leaves out thermal and zero-point expansion.", "The strongest bonds, judged by their lengths, form separate C₁₆H₈N₂S₂F₄ groups, and the shortest contact between those is H–F at 2.39 Å. Between atoms other than H it is N–F at 3.07 Å.", "No moments survive from a start with parallel spins.", "The band gap is indirect, from Γ to the zone-boundary point k = (0.5, 0.5, 0). The least direct gap lies at a point near k = (0.5, 0.41, 0). Here k is in the reciprocal axes of the conventional cell."]}, "run_times": {"relaxation_and_ground_state": ["The learned potential PET-MAD, first guess at the structure, which DFT may not use (64 atoms): 23 s on 4 vCPUs (Intel Xeon).", "r²SCAN+rVV10 single point, 2 runs (64 atoms, 12 k-points, spin-polarised): 13 to 17 s each on 16 vCPUs (Intel Xeon).", "r²SCAN+rVV10 relaxation, 4 runs (64 atoms): from 12 s (8 k-points, 9 steps) to 50 s (12 k-points, 14 steps) on 16 vCPUs, summing to 2.0 min.", "r²SCAN+rVV10 single point with band energies, 3 runs (64 atoms, 12 k-points): from 30 s (bands at 42 k-points) to 37 s (bands at 57 k-points) on 16 vCPUs (Intel Xeon), summing to 98 s.", "Together these used 68 vCPU-minutes."]}}